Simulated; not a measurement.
{"formula": "HgIn2IBr", "space_group": "C2/m", "property": "relaxed structure and formation energy", "method": {"name": "r²SCAN+rVV10", "program": "our DFT code"}, "notes": ["The values with spin–orbit coupling rest on a further run, with no atom moved. All the others leave it out. In our tests on six compounds, our DFT code and VASP differed by 0.01 eV per atom on average in the coupling's effect on the formation energy.", "The hull is built from a list of measured and predicted phases of these elements, in the same method. Most of those were relaxed by a learned potential and then loosely by DFT, which in a few left the potential's cell as it was.", "A label such as In1 counts that element's sites, in the structure's order.", "Our list of phases has no other structure of this formula, so none was compared."], "caution": "Some of these results are doubtful; see the notes after them.", "structure": {"cell": {"a": 15.474, "b": 4.863, "c": 9.36, "beta": 99.62}, "sites": [["Hg", "4i", 0.0956, 0, 0.4849], ["In", "4i", 0.163, 0, 0.8251], ["In", "4i", 0.3239, 0, 0.653], ["I", "4i", 0.4691, 0, 0.2182], ["Br", "4i", 0.1685, 0, 0.134]], "relaxed_in": "r²SCAN+rVV10", "before_relaxation": {"source": "a calculated one from the Alexandria database", "space_group": "C2/m", "cell": {"a": 16.32, "b": 4.919, "c": 10.043, "beta": 99.35}, "sites": [["Hg", "4i", 0.1009, 0, 0.4975], ["In", "4i", 0.1602, 0, 0.8322], ["In", "4i", 0.3338, 0, 0.6773], ["I", "4i", 0.4713, 0, 0.2303], ["Br", "4i", 0.1746, 0, 0.1354]]}}, "values": {"formation_energy_eV_per_atom": -0.411, "energy_above_hull_meV_per_atom": 94, "cohesive_energy_eV_per_atom": 2.21, "band_gap_eV": 0.51, "gap_is_direct": false, "least_direct_gap_eV": 0.93, "density_g_per_cm3": 6.09, "volume_Å3_per_atom": 34.72, "magnetic_order": "none", "formation_energy_with_spin_orbit_eV_per_atom": -0.395, "band_gap_with_spin_orbit_eV": 0.47, "least_direct_gap_with_spin_orbit_eV": 0.87, "dimensions_of_bonding": 3, "is_polar": false, "nearest_neighbours_Å": {"In–Br": 2.88, "Hg–Hg": 3.02, "Hg–In": 3.11, "In–I": 3.16}, "neighbours": {"Hg": "1 Hg at 3.02 Å and 4 In (2 at 3.11, 1 at 3.18 and 1 at 3.62 Å)", "In1": "1 Br at 2.88 Å, 2 I at 3.16 Å, 1 Hg at 3.18 Å and 1 In at 3.18 Å [InBrI₂, with angles of 92 and 101°]", "In2": "3 Hg (2 at 3.11 and 1 at 3.62 Å), 2 Br at 3.13 Å, 1 In at 3.18 Å and 1 I at 3.23 Å", "I": "3 In (2 at 3.16 and 1 at 3.23 Å)", "Br": "3 In (1 at 2.88 and 2 at 3.13 Å)"}, "lowest_mixture_of_other_formulas": [{"formula": "InBr", "space_group": "Cmcm", "share_of_atoms": 0.4, "formation_energy_eV_per_atom": -0.741, "structure_is_from": "the Materials Project"}, {"formula": "InI", "space_group": "Cmcm", "share_of_atoms": 0.4, "formation_energy_eV_per_atom": -0.522, "structure_is_from": "the Materials Project"}, {"formula": "Hg", "share_of_atoms": 0.2}], "energy_above_that_mixture_meV_per_atom": 94}, "notes_on_the_results": {"notes": ["DFT reaches this structure both by itself and after a learned potential has taken the relaxation's first steps. No distortion of lower symmetry was looked for, except any that an order of spins or orbitals brings, so the crystal may be unstable against one.", "With a gap as narrow as this crystal's, r²SCAN+rVV10 can put the wrong valley lowest, as it does in Ge.", "Through its 2 I and 1 Br, In1 shares corners with 6 In (In–I/Br–In 101 to 129°). Through its 1 I and 2 Br, In2 shares corners with 6 In (In–Br/I–In 102 to 129°). That count leaves out Hg.", "The formation energy is relative to solid Hg, fcc In, solid I₂ and solid Br₂.", "No moments survive from a start with parallel spins.", "The band gap is indirect, from the zone-boundary point k = (0, 0, 0.5) to a point near k = (0, 0.33, 0). The least direct gap lies at a point near k = (0, 0.29, 0). Here k is in the reciprocal axes of the conventional cell.", "At its size, the gap in r²SCAN+rVV10 is typically 20 to 40% too narrow, by our tests, and can be under half the real one."], "on_the_method": {"known_error": "On compounds with a large volume per atom in our tests, it missed measured formation enthalpies by 0.06 eV per atom and volumes by 1.7% on average. Its competing phases and elements may have used any of our builds. Put on one zero, their energies agreed within 0.13 meV per atom in nine of ten, but about one magnetic run in fifty ended in another state."}}, "run_times": {"relaxation_and_ground_state": ["The learned potential PET-MAD, first guess at the structure, which DFT may not use (10 atoms): 17 s on 4 vCPUs (AMD EPYC).", "Our DFT code, r²SCAN+rVV10 single point, 3 runs (10 atoms): from 16 s (36 k-points) to 26 s (24 k-points, spin-polarised) on 4 vCPUs (Intel Xeon), summing to 66 s.", "Our DFT code, r²SCAN+rVV10 single point (10 atoms, 128 k-points): 12 s on 16 vCPUs (Intel Xeon).", "Our DFT code, r²SCAN+rVV10 relaxation, 3 runs (10 atoms): from 8 s (60 k-points, 2 steps) to 37 s (60 k-points, 16 steps) on 16 vCPUs (Intel Xeon), summing to 57 s.", "Our DFT code, r²SCAN+rVV10 relaxation, 2 runs (10 atoms, 16 k-points): 30 s (6 steps) and 35 s (8 steps) on 4 vCPUs (Intel Xeon).", "Our DFT code, r²SCAN+rVV10 single point with band energies, 3 runs (10 atoms, 80 k-points): from 12 s (bands at 40 k-points) to 24 s (bands at 114 k-points) on 16 vCPUs (Intel Xeon), summing to 49 s.", "Our DFT code, r²SCAN+rVV10+SOC single point with band energies (10 atoms, 36 k-points, bands at 14 k-points): 15 s on 16 vCPUs (Intel Xeon).", "Together these used 45 vCPU-minutes."]}}